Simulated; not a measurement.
{"formula": "Li3DyEr2S6", "space_group": "C2/m", "property": "band gap", "method": {"name": "HSE06, without phonons or spin–orbit coupling", "program": "our DFT code", "known_error": "In our tests on six semiconductors with 4f electrons in the core, HSE06's gap was narrower than the measured one, mostly an edge of absorption, by 0.35 eV on average and by up to 0.6."}, "notes": ["HSE06's band edges were sought on its k-mesh, at points where the ground state's bands lie at or near their edges, and where its own levels pointed to a narrower gap. So a place that symmetry doesn't fix is usually taken from those bands, and is only rough.", "Real 4f levels can lie within the gap, and absorb light below it.", "Coordinates of k are in the reciprocal axes of the conventional cell.", "The remaining notes are on the crystal's structure and ground state.", "Dy and Er are calculated as trivalent, with their 4f electrons held in the core, so those moments and levels are left out. Their PAW files are pslibrary's, regenerated with an added f projector that was set by agreement with VASP."], "values": {"band_gap_eV": 2.89, "gap_type": "indirect", "valence_top_at": "near k = (0, 0.22, 0)", "conduction_bottom_at": "zone-boundary point k = (0, 1, 0)", "least_direct_gap_eV": 3.42, "least_direct_gap_at": "near k = (0, 0.78, 0)"}, "structure": {"cell": {"a": 6.716, "b": 11.633, "c": 6.555, "beta": 109.97}, "sites": [["Li", "2a", 0, 0, 0], ["Li", "4g", 0, 0.3323, 0], ["Dy", "2d", 0, 0.5, 0.5], ["Er", "4h", 0, 0.1666, 0.5], ["S", "4i", 0.2471, 0, 0.7486], ["S", "8j", 0.2494, 0.1679, 0.2518]], "relaxed_in": "r²SCAN", "starting_structure": "a calculated one from the Alexandria database"}, "ground_state": {"method": "r²SCAN", "program": "our DFT code", "energy_above_hull_meV_per_atom": 0, "band_gap_eV": 2.38, "magnetic_order_without_4f_moments": "none"}, "run_times": {"this_property": ["Our DFT code, HSE06 single point with band energies (12 atoms, 36 k-points, bands at 3 k-points): 39 s on 16 vCPUs (AMD EPYC)."]}}